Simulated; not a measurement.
{"formula": "LaNiPdZn", "space_group": "R3m", "property": "relaxed structure and formation energy", "method": {"name": "r²SCAN", "program": "dft", "known_error": "On alloys and other crystals with few anions or none in our tests, it missed measured formation enthalpies by 0.05 eV per atom and volumes by 1.5% on average. Its competing phases and elements may have used any of our builds. Put on one zero, their energies agreed within 0.13 meV per atom in nine of ten, but about one magnetic run in fifty ended in another state."}, "notes": ["A learned potential took the relaxation's first steps, and DFT finished it. No distortion of lower symmetry was looked for, except any that an order of spins or orbitals brings, so the crystal may be unstable against one.", "The hull is built from a list of measured and predicted phases of these elements, in the same method. Most of those were relaxed by a learned potential and then loosely by DFT, which in a few left the potential's cell as it was.", "In our tests the cohesive energies of 22 transition metals missed by 0.4 eV per atom on average, and a compound carries its elements' errors in proportion.", "The states at the Fermi level are averaged over about 0.1 eV.", "Our list of phases has no other structure of this formula, so none was compared."], "values": {"formation_energy_eV_per_atom": -0.539, "energy_above_hull_meV_per_atom": 48, "cohesive_energy_eV_per_atom": 4.08, "band_gap_eV": 0.0, "states_at_fermi_level_per_eV_per_atom": 0.49, "unenhanced_sommerfeld_coefficient_mJ_per_K2_per_mol_of_atoms": 1.15, "density_g_per_cm3": 7.95, "volume_Å3_per_atom": 19.29, "magnetic_order": "none", "dimensions_of_bonding": 3, "is_polar": true, "nearest_neighbours_Å": {"Ni–Zn": 2.5, "Pd–Zn": 2.57, "La–Ni": 2.92}, "neighbours": {"La": "4 Ni (1 at 2.92 and 3 at 3.14 Å), 4 Pd (1 at 2.98 and 3 at 3.10 Å) and 6 Zn (3 at 3.37 and 3 at 3.56 Å)", "Ni": "3 Zn at 2.50 Å, 3 Pd at 2.69 Å and 4 La (1 at 2.92 and 3 at 3.14 Å)", "Pd": "3 Zn at 2.57 Å, 3 Ni at 2.69 Å and 4 La (1 at 2.98 and 3 at 3.10 Å)", "Zn": "3 Ni at 2.50 Å, 3 Pd at 2.57 Å and 6 La (3 at 3.37 and 3 at 3.56 Å) [distorted icosahedron]"}, "lowest_mixture_of_other_formulas": [{"formula": "LaNi3Zn2", "space_group": "P6/mmm", "share_of_atoms": 0.5, "formation_energy_eV_per_atom": -0.365, "structure_is_by_analogy": true}, {"formula": "La6Pd13Zn4", "space_group": "Im-3m", "share_of_atoms": 0.274, "formation_energy_eV_per_atom": -0.825, "structure_is_from": "the Materials Project"}, {"formula": "LaPd", "space_group": "Cmcm", "share_of_atoms": 0.119, "formation_energy_eV_per_atom": -0.844, "structure_is_from": "the Materials Project"}, {"formula": "LaPdZn", "space_group": "Pnma", "share_of_atoms": 0.107, "formation_energy_eV_per_atom": -0.723, "structure_is_from": "the Materials Project"}], "energy_above_that_mixture_meV_per_atom": 48}, "structure": {"cell": {"a": 4.285, "c": 14.558}, "sites": [["La", "3a", 0, 0, 0], ["Ni", "3a", 0, 0, 0.2007], ["Pd", "3a", 0, 0, 0.7956], ["Zn", "3a", 0, 0, 0.5093]], "relaxed_in": "r²SCAN", "before_relaxation": {"source": "a calculated one from the Open Quantum Materials Database", "space_group": "R3m", "cell": {"a": 4.33, "c": 14.445}, "sites": [["La", "3a", 0, 0, 0], ["Ni", "3a", 0, 0, 0.2011], ["Pd", "3a", 0, 0, 0.7934], ["Zn", "3a", 0, 0, 0.5078]]}}, "notes_on_the_results": {"notes": ["The formation energy is relative to double hcp La, ferromagnetic fcc Ni, fcc Pd (ferromagnetic in r²SCAN, unlike the real metal; the moments lower that metal by about 10 meV per Pd atom) and hcp Zn.", "No lower state came from starting with parallel or opposed spins."]}, "run_times": {"relaxation_and_ground_state": ["The learned potential PET-OMat, first guess at the structure, which DFT may not use (4 atoms): 10 s on 4 vCPUs (AMD EPYC).", "r²SCAN single point, 8 runs: from 5 s (4 atoms, 448 k-points, light settings) to 39 s (8 atoms, 224 k-points, spin-polarised, light settings) on 4 vCPUs (AMD EPYC), summing to 1.9 min.", "r²SCAN single point (8 atoms, 256 k-points, spin-polarised, light settings): 15 s on 16 vCPUs (AMD EPYC).", "r²SCAN relaxation (4 atoms, 675 k-points, 6 steps): 18 s on 4 vCPUs (AMD EPYC).", "r²SCAN relaxation (4 atoms, 3,125 k-points, 5 steps): 20 s on 16 vCPUs (AMD EPYC).", "r²SCAN single point with band energies (4 atoms, 675 k-points, bands at 292 k-points): 18 s on 4 vCPUs (AMD EPYC).", "Together these used 20 vCPU-minutes."]}}